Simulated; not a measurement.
{"formula": "Ti2Pt2In", "space_group": "P4/mbm", "property": "electric field gradients and quadrupole couplings", "method": {"name": "r²SCAN", "program": "dft", "known_error": "These runs use's own PAW data, which differ from the ground state's."}, "notes": ["The gradients are for atoms at rest. Vzz is the tensor's principal value of largest size. A coupling is the size of eQVzz/h, for the isotope's tabulated quadrupole moment Q (Stone, IAEA, INDC(NDS)-0833, 2021).", "Spin–orbit coupling is left out, which can move the gradients at and beside Pt and In. In our tests it moved some heavy elements' by next to nothing, and Bi's in Bi₂Se₃ by over half.", "We haven't compared a gradient at Pt with measurement, so the known error doesn't cover it."], "caution": "Some of these results are doubtful; see the notes after them.", "structure": {"cell": {"a": 7.386, "c": 3.135}, "sites": [["Ti", "4g", 0.1659, 0.6659, 0], ["Pt", "4h", 0.3688, 0.8688, 0.5], ["In", "2b", 0, 0, 0.5]], "relaxed_in": "r²SCAN", "starting_structure": "a calculated one from the Alexandria database"}, "values": {"sites": {"Ti": {"Vzz_1e21_V_per_m2": 4.38, "asymmetry": 0.39, "isotope": "49Ti", "quadrupole_coupling_size_MHz": 26.2, "highest_NQR_line_MHz": 5.52}, "Pt": {"Vzz_1e21_V_per_m2": 16.7, "asymmetry": 0.99}, "In": {"Vzz_1e21_V_per_m2": 6.84, "asymmetry": 0.0, "isotope": "115In", "quadrupole_coupling_size_MHz": 128, "highest_NQR_line_MHz": 21.3}}}, "ground_state": {"method": "r²SCAN", "program": "dft", "energy_above_hull_meV_per_atom": 14, "magnetic_order": "none"}, "notes_on_the_results": {"notes": ["By Löwdin's projections in the DFT code, Pt's d orbitals hold 8.94 electrons, and dxy + dx²−y² − (dxz + dyz)/2 − dz² is −0.03, with z along the axis of Vzz. These counts move charge from anions to cations, so they compare only between sites with like neighbours, and to about 0.03 electron. A positive imbalance makes Vzz more positive, but uneven p orbitals, which aren't counted, often outweigh it.", "The gradient at Pt is what is left of large parts that cancel.", "At Ti and In, a coarser mesh of k-points may change the gradient by up to a quarter, or by 0.04 × 10²¹ V/m² where it is small.", "Where the asymmetry is near 1, Vzz's sign and axis say little.", "The remaining notes are on the crystal's structure and ground state.", "The crystal lies 14 meV per atom above another structure of this formula, one built by analogy with a form of Ti₂Ni₂In, in space group P4_2/mnm."]}, "run_times": {"this_property": ["r²SCAN single point with electric field gradients (10 atoms, 2,304 k-points): 2.8 min on 4 vCPUs (Intel Xeon).", "r²SCAN single point with electric field gradients on a coarser k-mesh as a check (10 atoms, 1,078 k-points): 79 s on 4 vCPUs (Intel Xeon).", "r²SCAN single point (10 atoms, 500 k-points): 24 s on 4 vCPUs (AMD EPYC).", "Together these used 18 vCPU-minutes."]}}